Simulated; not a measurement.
{"material": "amorphous Ga₀.₈Hf₀.₂O₁.₆ on monolayer WSe₂", "family": "amorphous insulators on monolayer channels", "design": {"channel": "WSe2", "host": "Ga", "guest": "Hf", "share": 0.2, "nitrogen": 0}, "what": "one periodic stack of amorphous Ga₀.₈Hf₀.₂O₁.₆ and monolayer WSe₂, with two interfaces", "formula": "Ga44Hf11W12H8O92Se24", "method": "A stack is periodic, with one perfect trigonal prismatic sheet of 12 formula units between the two faces of a film of the insulator. The film was melted and quenched alone by the learned potential PET-MAD, with every mass set to 25 u, and four hydrogens on each face, which extra anions balance (two H₂O in an oxide). Restraints kept it within 21 Å, the anions apart, and each hydrogen on an anion near its face. That potential, with D3's dispersion, laid the sheet on the film and set the stack's height. Then r²SCAN+rVV10 relaxed its atoms for up to about eight steps at Γ, and r²SCAN at one other k-point lined up the sheet and the film's middle by the potentials at their atoms. The insulator's edges are medians over 6 cells of the glass alone, which PET-MAD quenched and r²SCAN relaxed. They are from PBE0 with 1/ε∞ of exact exchange, in one snapshot of PET-MAD's zero-point and 300 K vibrations. The sheet is cut from the 2H crystal, as r²SCAN+rVV10 relaxes that. Its edges are the free sheet's in HSE06, each moved as spin–orbit coupling moves r²SCAN's. The code is our DFT code, but for the crystal, the spin–orbit shifts and the glass's ε∞, which are VASP's.", "check_against_measurements": {"summary": "This method failed its check, against 20 barriers for holes by photoemission on MoS₂ and WS₂ of one or more layers. A change of insulator was 1.31 eV off (root mean square), where 0.5 was allowed and predicting no change gives 1.28. The values were 1.0 eV off, and the worst, one each of TiO₂ and ZnO, 2.5 eV. Three changes of channel on silica were 0.95 eV off, against 0.57. Six conduction edges by internal photoemission were from 0.4 eV too low to 1.4 eV too high. These figures are from before hydrogen was tethered to the anions in the melt. The channel's gap, which the barrier for electrons subtracts, is unchecked, as are the density, the permittivity and the bonds.", "properties": {}}, "caveats": ["The barriers rest on the dipoles of the film's faces, which the potential and the assumed amount of hydrogen set, and the standard errors leave that out. The potential feels no long-range field, and nothing keeps a film unpolarised. So a stack's barriers are for the film's middle, between faces whose own can differ by 2 eV. An insulator that is grown on a sheet may meet it quite differently, and its screening of the sheet's gap isn't included.", "A stack has a gap if r²SCAN gives it over 0.3 eV at its one k-point. The others are averaged in, and the mean is unsound if they are the majority.", "By our own rule, a cell is partly crystallised if its cations' strongest Bragg peak is over half a perfect crystal's. Glassy ones have 0.15 to 0.4 of it, and some lie between.", "The hybrid's gaps of these glasses can miss those of real films by about 2 eV either way. Silica's is 9.9 eV against a measured 8.9 (Afanas'ev and Stesmans, 2000).", "The quick quench leaves defects in some films, such as molecules of water, or silicon with under four anions."], "this_stack": {"electron_barrier_ev": -0.02, "hole_barrier_ev": 3.333, "r2scan_gap_at_one_k_point_ev": 1.797}, "mean_of_all_stacks": {"electron_barrier_ev": -0.047, "hole_barrier_ev": 3.36, "percent_with_a_gap": 100.0}, "partly_crystallised": false, "strongest_bragg_peak_of_the_cations": 0.307, "closest_pair_across_without_hydrogen": {"atoms": "Se–O", "angstrom": 3.02}, "hydrogens_on_no_anion": 0, "oxygens_with_two_or_more_hydrogens": 0, "quench_ps": 14.7, "structure_from_learned_potential": {"lattice_angstrom": [[11.424, 0.0, 0.0], [-5.712, 9.894, 0.0], [0.0, 0.0, 25.675]], "sites_fractional": [["W", 0.1602, 0.66, 0.0543], ["Se", 0.8271, 0.3262, 0.9895], ["Se", 0.8271, 0.328, 0.1193], ["W", 0.327, 0.9931, 0.0546], ["Se", 0.9943, 0.6606, 0.9892], ["Se", 0.9931, 0.6594, 0.119], ["W", 0.1603, 0.1597, 0.0548], ["Se", 0.8269, 0.827, 0.9902], ["Se", 0.8266, 0.8257, 0.1196], ["W", 0.3267, 0.4935, 0.0542], ["Se", 0.9927, 0.1584, 0.9913], ["Se", 0.9938, 0.1603, 0.1198], ["W", 0.4936, 0.8269, 0.0547], ["Se", 0.1596, 0.4927, 0.9896], ["Se", 0.1606, 0.494, 0.1191], ["W", 0.4938, 0.3275, 0.054], ["Se", 0.1604, 0.993, 0.9902], ["Se", 0.16, 0.9929, 0.1194], ["W", 0.6603, 0.6604, 0.0543], ["Se", 0.326, 0.3259, 0.9895], ["Se", 0.327, 0.3274, 0.1187], ["W", 0.8262, 0.9926, 0.0553], ["Se", 0.4937, 0.6605, 0.9899], ["Se", 0.4934, 0.6598, 0.1192], ["W", 0.6605, 0.1606, 0.0547], ["Se", 0.3271, 0.8268, 0.9896], ["Se", 0.3265, 0.8263, 0.1192], ["W", 0.8271, 0.4937, 0.0539], ["Se", 0.4937, 0.16, 0.9897], ["Se", 0.4935, 0.1605, 0.1188], ["W", 0.9932, 0.8261, 0.0545], ["Se", 0.6605, 0.4939, 0.989], ["Se", 0.6614, 0.4944, 0.1182], ["W", 0.9934, 0.3268, 0.0548], ["Se", 0.6607, 0.9943, 0.9906], ["Se", 0.6598, 0.9936, 0.1198], ["O", 0.7742, 0.8985, 0.2853], ["Ga", 0.2692, 0.2309, 0.5673], ["Ga", 0.0568, 0.7687, 0.7183], ["Ga", 0.2041, 0.3631, 0.6578], ["O", 0.3478, 0.1399, 0.5374], ["Ga", 0.2603, 0.6017, 0.832], ["Ga", 0.3629, 0.475, 0.7574], ["O", 0.9111, 0.1788, 0.6168], ["O", 0.9432, 0.2911, 0.73], ["O", 0.6995, 0.0976, 0.6827], ["O", 0.4668, 0.7861, 0.6766], ["Ga", 0.8396, 0.5918, 0.5355], ["Ga", 0.8991, 0.1399, 0.6874], ["O", 0.1706, 0.4679, 0.3003], ["O", 0.9675, 0.5509, 0.5572], ["Ga", 0.1616, 0.0968, 0.7233], ["Ga", 0.6984, 0.9251, 0.4394], ["O", 0.1752, 0.9458, 0.47], ["O", 0.2298, 0.1209, 0.3944], ["Hf", 0.0376, 0.9514, 0.527], ["O", 0.105, 0.092, 0.5795], ["O", 0.0264, 0.9194, 0.7145], ["O", 0.8541, 0.3799, 0.6403], ["O", 0.7626, 0.3263, 0.3994], ["Ga", 0.9, 0.4203, 0.7109], ["O", 0.8814, 0.2224, 0.324], ["O", 0.6609, 0.7222, 0.3783], ["O", 0.4853, 0.0984, 0.7423], ["O", 0.8538, 0.9281, 0.5526], ["Ga", 0.1132, 0.8089, 0.4198], ["O", 0.965, 0.8428, 0.3989], ["O", 0.6208, 0.4711, 0.6774], ["O", 0.3805, 0.5141, 0.3773], ["Ga", 0.4516, 0.3099, 0.6676], ["O", 0.7362, 0.606, 0.2801], ["O", 0.6695, 0.7566, 0.472], ["O", 0.1487, 0.6626, 0.8535], ["O", 0.2222, 0.4328, 0.8073], ["Ga", 0.6114, 0.1126, 0.511], ["Ga", 0.6842, 0.2176, 0.6394], ["Ga", 0.3832, 0.0265, 0.6818], ["Ga", 0.9797, 0.5939, 0.8118], ["O", 0.7837, 0.8202, 0.8059], ["Ga", 0.0903, 0.6942, 0.6041], ["O", 0.0722, 0.0597, 0.3205], ["Ga", 0.0285, 0.0315, 0.3984], ["O", 0.3578, 0.732, 0.3169], ["O", 0.4076, 0.955, 0.6183], ["Ga", 0.241, 0.8271, 0.8033], ["O", 0.0304, 0.5842, 0.7368], ["O", 0.0969, 0.2053, 0.6949], ["Ga", 0.6363, 0.3759, 0.4355], ["Ga", 0.0856, 0.5569, 0.451], ["O", 0.2802, 0.5103, 0.7026], ["O", 0.513, 0.8402, 0.4197], ["Ga", 0.7826, 0.61, 0.6564], ["O", 0.6248, 0.8789, 0.5861], ["Hf", 0.1331, 0.64, 0.3072], ["O", 0.3124, 0.7159, 0.7748], ["O", 0.4876, 0.6016, 0.5688], ["O", 0.9979, 0.2517, 0.8825], ["O", 0.4987, 0.3534, 0.2163], ["O", 0.7923, 0.5313, 0.8192], ["Ga", 0.0526, 0.3453, 0.351], ["Ga", 0.8569, 0.8549, 0.7408], ["O", 0.7921, 0.6748, 0.7238], ["O", 0.1501, 0.4189, 0.5985], ["O", 0.6413, 0.3099, 0.3015], ["O", 0.6981, 0.0201, 0.4948], ["Hf", 0.6413, 0.4878, 0.7605], ["O", 0.4277, 0.9714, 0.5073], ["O", 0.5872, 0.9003, 0.7743], ["Ga", 0.7148, 0.2286, 0.3377], ["Ga", 0.2619, 0.1091, 0.3224], ["Ga", 0.3174, 0.329, 0.3892], ["Ga", 0.8736, 0.503, 0.3747], ["O", 0.1571, 0.7056, 0.2368], ["O", 0.0368, 0.0769, 0.469], ["O", 0.9295, 0.407, 0.8226], ["O", 0.1379, 0.8541, 0.5691], ["O", 0.1016, 0.4508, 0.4989], ["Ga", 0.4974, 0.6631, 0.4169], ["O", 0.249, 0.8544, 0.7134], ["Ga", 0.8043, 0.0584, 0.5619], ["O", 0.6925, 0.898, 0.875], ["O", 0.3496, 0.0294, 0.2967], ["Ga", 0.4015, 0.1605, 0.7927], ["O", 0.9693, 0.6862, 0.6538], ["Ga", 0.2797, 0.689, 0.7036], ["O", 0.293, 0.1221, 0.6756], ["O", 0.4242, 0.3606, 0.7366], ["Ga", 0.5494, 0.0325, 0.7968], ["Ga", 0.679, 0.7238, 0.3053], ["Ga", 0.3191, 0.9746, 0.5626], ["O", 0.0494, 0.4901, 0.3828], ["O", 0.7179, 0.1884, 0.5689], ["O", 0.7996, 0.9455, 0.6972], ["O", 0.3382, 0.7269, 0.5484], ["O", 0.7355, 0.3732, 0.7399], ["O", 0.8414, 0.0111, 0.3937], ["O", 0.9868, 0.9857, 0.8973], ["O", 0.3772, 0.6162, 0.4705], ["Hf", 0.6754, 0.7468, 0.5531], ["O", 0.9354, 0.5686, 0.3103], ["O", 0.3814, 0.9855, 0.8291], ["O", 0.4351, 0.6882, 0.8616], ["Hf", 0.3074, 0.5287, 0.5403], ["O", 0.8955, 0.7567, 0.503], ["O", 0.5234, 0.2073, 0.6421], ["Ga", 0.0826, 0.2599, 0.4793], ["Ga", 0.3573, 0.5694, 0.3115], ["O", 0.6927, 0.1624, 0.8308], ["O", 0.6223, 0.0401, 0.3322], ["O", 0.2306, 0.1232, 0.7887], ["O", 0.254, 0.334, 0.5125], ["O", 0.2171, 0.67, 0.6362], ["Hf", 0.5549, 0.4146, 0.2862], ["Ga", 0.6261, 0.9207, 0.703], ["Ga", 0.8727, 0.9768, 0.8474], ["O", 0.9596, 0.6219, 0.4328], ["O", 0.7092, 0.5159, 0.485], ["Ga", 0.5979, 0.7694, 0.8158], ["O", 0.5725, 0.2211, 0.4746], ["O", 0.4098, 0.0184, 0.4042], ["O", 0.7142, 0.5216, 0.3843], ["Hf", 0.013, 0.2909, 0.806], ["O", 0.2161, 0.7335, 0.4513], ["O", 0.9328, 0.2169, 0.5198], ["O", 0.0624, 0.7819, 0.7932], ["O", 0.7554, 0.6397, 0.5883], ["O", 0.5524, 0.3175, 0.8145], ["O", 0.9445, 0.0967, 0.7937], ["O", 0.186, 0.802, 0.3544], ["Ga", 0.7342, 0.3344, 0.8141], ["O", 0.3426, 0.3485, 0.6226], ["Hf", 0.3628, 0.1151, 0.4551], ["O", 0.4475, 0.3182, 0.4291], ["O", 0.3624, 0.2997, 0.3197], ["O", 0.5349, 0.6, 0.7819], ["Hf", 0.9601, 0.355, 0.5744], ["Hf", 0.4049, 0.9252, 0.3414], ["Ga", 0.7826, 0.028, 0.3274], ["O", 0.127, 0.2843, 0.4022], ["Ga", 0.3846, 0.7968, 0.4792], ["Ga", 0.4405, 0.8109, 0.6072], ["O", 0.5088, 0.5841, 0.2814], ["Hf", 0.7922, 0.6897, 0.4313], ["H", 0.2288, 0.7613, 0.2132], ["H", 0.0047, 0.9913, 0.2978], ["H", 0.8219, 0.6076, 0.2895], ["H", 0.51, 0.2842, 0.1996], ["H", 0.9538, 0.2902, 0.9022], ["H", 0.0696, 0.0692, 0.8914], ["H", 0.4509, 0.6716, 0.8973], ["H", 0.6595, 0.9547, 0.8887]]}, "structure_after_r2scan": {"lattice_angstrom": [[11.424, 0.0, 0.0], [-5.712, 9.894, 0.0], [0.0, 0.0, 25.675]], "sites_fractional": [["W", 0.1758, 0.6805, 0.0481], ["Se", 0.843, 0.3471, 0.9833], ["Se", 0.8443, 0.3493, 0.1137], ["W", 0.3421, 0.0137, 0.0487], ["Se", 0.0096, 0.6816, 0.9828], ["Se", 0.0092, 0.6809, 0.1131], ["W", 0.1767, 0.1806, 0.0485], ["Se", 0.8425, 0.8473, 0.9836], ["Se", 0.8437, 0.8474, 0.1141], ["W", 0.3416, 0.5133, 0.0485], ["Se", 0.0098, 0.1795, 0.9842], ["Se", 0.0104, 0.1812, 0.1139], ["W", 0.5093, 0.8486, 0.0494], ["Se", 0.1757, 0.5135, 0.9828], ["Se", 0.1758, 0.5143, 0.1135], ["W", 0.5097, 0.3487, 0.0486], ["Se", 0.1769, 0.0142, 0.9832], ["Se", 0.1758, 0.014, 0.1138], ["W", 0.6777, 0.681, 0.0491], ["Se", 0.3428, 0.3473, 0.9832], ["Se", 0.3421, 0.3478, 0.1134], ["W", 0.8429, 0.0137, 0.0492], ["Se", 0.5104, 0.6817, 0.9851], ["Se", 0.5092, 0.6802, 0.1138], ["W", 0.6771, 0.1822, 0.0493], ["Se", 0.3432, 0.848, 0.9834], ["Se", 0.3413, 0.8467, 0.1138], ["W", 0.843, 0.5146, 0.0481], ["Se", 0.5097, 0.181, 0.9839], ["Se", 0.5092, 0.181, 0.1133], ["W", 0.0097, 0.848, 0.0482], ["Se", 0.6762, 0.5147, 0.9832], ["Se", 0.6774, 0.5144, 0.1137], ["W", 0.0098, 0.3474, 0.0485], ["Se", 0.6765, 0.0161, 0.9849], ["Se", 0.6766, 0.0149, 0.1144], ["O", 0.7686, 0.8924, 0.2893], ["Ga", 0.2675, 0.2285, 0.57], ["Ga", 0.0552, 0.766, 0.7212], ["Ga", 0.2054, 0.3639, 0.6601], ["O", 0.3423, 0.1347, 0.539], ["Ga", 0.2598, 0.5988, 0.8344], ["Ga", 0.3632, 0.4733, 0.7607], ["O", 0.908, 0.1744, 0.6185], ["O", 0.9426, 0.2891, 0.73], ["O", 0.6981, 0.0952, 0.6852], ["O", 0.4632, 0.7823, 0.678], ["Ga", 0.8351, 0.5876, 0.539], ["Ga", 0.8984, 0.1335, 0.6888], ["O", 0.1643, 0.4618, 0.3027], ["O", 0.9641, 0.5472, 0.5595], ["Ga", 0.1578, 0.0946, 0.7265], ["Ga", 0.6943, 0.9202, 0.4422], ["O", 0.1712, 0.9396, 0.4721], ["O", 0.2257, 0.1156, 0.3962], ["Hf", 0.0352, 0.9482, 0.53], ["O", 0.1032, 0.0893, 0.5819], ["O", 0.0268, 0.9168, 0.716], ["O", 0.8524, 0.3764, 0.6419], ["O", 0.757, 0.3215, 0.4014], ["Ga", 0.8986, 0.4194, 0.7121], ["O", 0.8756, 0.2172, 0.3268], ["O", 0.6558, 0.7155, 0.3809], ["O", 0.4812, 0.0959, 0.7435], ["O", 0.8515, 0.9262, 0.5544], ["Ga", 0.11, 0.8045, 0.4216], ["O", 0.9606, 0.8388, 0.4018], ["O", 0.6186, 0.4723, 0.6814], ["O", 0.3739, 0.5078, 0.3792], ["Ga", 0.4507, 0.3084, 0.6708], ["O", 0.7299, 0.5982, 0.2818], ["O", 0.6667, 0.7535, 0.4749], ["O", 0.1468, 0.6574, 0.8566], ["O", 0.2181, 0.4275, 0.8104], ["Ga", 0.6074, 0.1096, 0.5133], ["Ga", 0.6819, 0.2143, 0.6419], ["Ga", 0.378, 0.0226, 0.6834], ["Ga", 0.9803, 0.5883, 0.8142], ["O", 0.7835, 0.8239, 0.8078], ["Ga", 0.0878, 0.6897, 0.6067], ["O", 0.0662, 0.0537, 0.3227], ["Ga", 0.024, 0.0274, 0.4007], ["O", 0.3523, 0.7251, 0.3213], ["O", 0.407, 0.9544, 0.6195], ["Ga", 0.2382, 0.823, 0.8091], ["O", 0.03, 0.581, 0.7389], ["O", 0.0979, 0.2049, 0.6957], ["Ga", 0.6317, 0.3726, 0.4378], ["Ga", 0.0832, 0.5542, 0.4535], ["O", 0.2796, 0.5086, 0.7059], ["O", 0.5098, 0.8355, 0.4218], ["Ga", 0.7816, 0.6106, 0.6606], ["O", 0.6228, 0.8761, 0.5883], ["Hf", 0.1282, 0.6342, 0.3088], ["O", 0.3068, 0.7131, 0.7772], ["O", 0.4851, 0.6014, 0.5708], ["O", 0.9291, 0.1815, 0.8718], ["O", 0.494, 0.3471, 0.2157], ["O", 0.7942, 0.5262, 0.8219], ["Ga", 0.0469, 0.3401, 0.3535], ["Ga", 0.8599, 0.8599, 0.7439], ["O", 0.7966, 0.6754, 0.7282], ["O", 0.147, 0.4156, 0.601], ["O", 0.6321, 0.3043, 0.3043], ["O", 0.6933, 0.0166, 0.497], ["Hf", 0.6418, 0.4885, 0.764], ["O", 0.4235, 0.9685, 0.5083], ["O", 0.5832, 0.8972, 0.7743], ["Ga", 0.7086, 0.2243, 0.3396], ["Ga", 0.2553, 0.1034, 0.3239], ["Ga", 0.3132, 0.3236, 0.3906], ["Ga", 0.8701, 0.4988, 0.3776], ["O", 0.1583, 0.7027, 0.2397], ["O", 0.0356, 0.0735, 0.4714], ["O", 0.931, 0.398, 0.8236], ["O", 0.1345, 0.8495, 0.5715], ["O", 0.0988, 0.4489, 0.502], ["Ga", 0.4916, 0.6578, 0.4182], ["O", 0.246, 0.8499, 0.7127], ["Ga", 0.8002, 0.0552, 0.5639], ["O", 0.6958, 0.9083, 0.8744], ["O", 0.3442, 0.0244, 0.2987], ["Ga", 0.401, 0.16, 0.7949], ["O", 0.9672, 0.6813, 0.6565], ["Ga", 0.2776, 0.6883, 0.7057], ["O", 0.2917, 0.1219, 0.6789], ["O", 0.4218, 0.3566, 0.7401], ["Ga", 0.5449, 0.0283, 0.7968], ["Ga", 0.6743, 0.7163, 0.3076], ["Ga", 0.3155, 0.9702, 0.5641], ["O", 0.0438, 0.484, 0.3859], ["O", 0.7143, 0.185, 0.571], ["O", 0.7958, 0.9381, 0.6962], ["O", 0.3358, 0.7254, 0.5497], ["O", 0.7351, 0.3711, 0.7417], ["O", 0.837, 0.0063, 0.3964], ["O", 0.0026, 0.9736, 0.8859], ["O", 0.3736, 0.6108, 0.4725], ["Hf", 0.6747, 0.744, 0.5558], ["O", 0.9307, 0.562, 0.3128], ["O", 0.3802, 0.983, 0.8313], ["O", 0.436, 0.6896, 0.8616], ["Hf", 0.3046, 0.5261, 0.5426], ["O", 0.8897, 0.7525, 0.5066], ["O", 0.5231, 0.2087, 0.6436], ["Ga", 0.0799, 0.2559, 0.4816], ["Ga", 0.3511, 0.5631, 0.3133], ["O", 0.6873, 0.1573, 0.8317], ["O", 0.6164, 0.0354, 0.3344], ["O", 0.2282, 0.1168, 0.7916], ["O", 0.2512, 0.3314, 0.515], ["O", 0.2153, 0.6645, 0.6376], ["Hf", 0.5466, 0.407, 0.2853], ["Ga", 0.6241, 0.9168, 0.7034], ["Ga", 0.8799, 0.9925, 0.8478], ["O", 0.9573, 0.619, 0.4357], ["O", 0.7059, 0.512, 0.4879], ["Ga", 0.6013, 0.7729, 0.8177], ["O", 0.5676, 0.2173, 0.4766], ["O", 0.4051, 0.0126, 0.4059], ["O", 0.7127, 0.5193, 0.3878], ["Hf", 0.0113, 0.2824, 0.8024], ["O", 0.2153, 0.7298, 0.4518], ["O", 0.9301, 0.2135, 0.5216], ["O", 0.0621, 0.7781, 0.7957], ["O", 0.7521, 0.6366, 0.5921], ["O", 0.5529, 0.3158, 0.8163], ["O", 0.9536, 0.0891, 0.7841], ["O", 0.1799, 0.7968, 0.3559], ["Ga", 0.7339, 0.3313, 0.8159], ["O", 0.3432, 0.3482, 0.6247], ["Hf", 0.3588, 0.1099, 0.4568], ["O", 0.4429, 0.3136, 0.4308], ["O", 0.3556, 0.294, 0.3208], ["O", 0.5352, 0.5988, 0.7844], ["Hf", 0.9578, 0.3517, 0.5764], ["Hf", 0.3994, 0.9202, 0.343], ["Ga", 0.7764, 0.023, 0.3302], ["O", 0.1218, 0.278, 0.4041], ["Ga", 0.3825, 0.7938, 0.4807], ["Ga", 0.438, 0.8084, 0.6087], ["O", 0.5031, 0.5779, 0.2841], ["Hf", 0.7888, 0.6868, 0.4343], ["H", 0.203, 0.7497, 0.2085], ["H", 0.9983, 0.9872, 0.2995], ["H", 0.815, 0.5985, 0.2909], ["H", 0.5041, 0.2819, 0.1952], ["H", 0.8545, 0.1948, 0.8818], ["H", 0.0784, 0.9925, 0.8636], ["H", 0.4529, 0.6808, 0.8981], ["H", 0.6628, 0.9688, 0.8833]]}, "definitions": "The barrier for holes is the channel's valence edge less the insulator's, and that for electrons is the insulator's conduction edge less the channel's. By our own rule, the glass's valence edge passes over one filled level for every 20 anions, which in oxides usually puts it 0.2 to 0.7 eV under the highest, and with nitrogen can put it further. Its conduction edge passes over up to as many empty levels that are spread over fewer than ten atoms.", "run_times": ["r²SCAN and HSE06 on the channel in our DFT code, 2 runs (3 to 12 atoms): 24 to 45 s each on 16 vCPUs (AMD EPYC, Intel Xeon).", "melt, quench and vibrations of the glass with PET-MAD, 6 runs (117 atoms): 2,492 to 3,789 s each on 4 vCPUs (AMD EPYC).", "r²SCAN relaxation of the glass in our DFT code, 6 runs (117 atoms): 137 to 521 s each on 16 vCPUs (AMD EPYC, Intel Xeon).", "levels of the glass in our DFT code, once with HSE06 and twice with dielectric-dependent PBE0, 6 runs (117 atoms): 489 to 868 s each on 16 vCPUs (AMD EPYC).", "melt and quench of the film with PET-MAD, 16 runs (155 atoms): 986 to 3,348 s each on 4 vCPUs (AMD EPYC, Intel Xeon).", "relaxation of the sheet on the film with PET-MAD and D3, 16 runs (191 atoms): 462 to 905 s each on 4 vCPUs (AMD EPYC, Intel Xeon).", "r²SCAN+rVV10 relaxation of the stack in our DFT code, 16 runs (191 atoms): 114 to 314 s each on 16 vCPUs (AMD EPYC, Intel Xeon)."]}